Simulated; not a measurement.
{"material": "amorphous Ca₀.₉Al₀.₁O₁.₀₅ on GaN", "family": "amorphous insulators on GaN and silicon carbide", "design": {"channel": "GaN", "host": "Ca", "guest": "Al", "share": 0.1, "nitrogen": 0}, "what": "band alignment of amorphous Ca₀.₉Al₀.₁O₁.₀₅ on GaN(0001)", "method": "The line-up is the mean of 10 stacks in r²SCAN, and the insulator's edges are the median of 6 vibrating cells in dielectric-dependent PBE0. All were quenched with the learned potential PET-MAD. The channel's edges are HSE06's, with spin–orbit coupling. The code is our DFT code, but for the channel's lattice and spin–orbit shift and the permittivity, which are VASP's. The interfaces are abrupt, with no interlayer. A stack has a gap if r²SCAN gives it over 0.3 eV at its one k-point. The others are averaged in, and the barriers are unsound if they are the majority. The optical permittivity is from r²SCAN in VASP.", "check_against_measurements": {"summary": "Barriers for holes were compared with 18 photoemission values from three groups, mostly of simple oxides on GaN. A change of insulator within one group's values was 0.63 eV off, against 1.03 eV for predicting no change, but among the metal oxides alone it was hardly better than predicting no change. Barriers for electrons failed the same check (1.6 eV off, no better than no change), and oxynitrides, the interface's own dipole and the other properties are unchecked.", "properties": {"barrier for holes": {"bar": "missed, with an error in a change of 0.63 eV, where 0.5 was allowed and predicting no change gives 1.03", "least_change_taken_as_resolved": "0.65 eV"}}, "failed": {"barrier for electrons": "an error in a change of 1.63 eV, against a bar of 0.50 and 1.60 for predicting no change"}}, "known_limit": "Against 12 measured cases on GaN and SiC, ten of this method's conduction edges were within about 0.8 eV, as often high as low. MgO's was about 3 eV too low, and that of an oxide of Al and Ti 1.5 eV too high. So a change in the barrier for electrons between insulators was no better than predicting none.", "caveats": ["By our own rule, a cell is partly crystallised if its cations' strongest Bragg peak is over half a perfect crystal's. Glassy ones have 0.15 to 0.4 of it, and some lie between.", "The hybrid's gaps of these glasses can miss those of real films by about 2 eV either way. Silica's is 9.9 eV against a measured 8.9 (Afanas'ev and Stesmans, 2000), and MgO's barriers on GaN are 2.3 eV for holes and 0.1 for electrons, against a measured 1.2 and 2.8 (Supardan and colleagues, 2019)."], "percent_of_stacks_with_a_gap": 100.0, "channel_gap_ev": 3.154, "values": {"electron_barrier_ev": 1.265, "hole_barrier_ev": 0.879, "insulator_gap_ev": 5.298}, "standard_errors_of_sampling": {"electron_barrier_ev": 0.148, "hole_barrier_ev": 0.107, "insulator_gap_ev": 0.131}, "partly_crystallised_but_counted_with_the_rest": {"stacks": "0 of 10", "cells_of_the_glass": "0 of 6"}, "definitions": "The barrier for holes is the channel's valence edge less the insulator's, and that for electrons is the insulator's conduction edge less the channel's. By our own rule, the glass's valence edge passes over one filled level for every 20 anions, which in oxides usually puts it 0.2 to 0.7 eV under the highest, and with nitrogen can put it further. Its conduction edge passes over up to as many empty levels that are spread over fewer than ten atoms.", "run_times": ["r²SCAN and HSE06 on the channel's crystal in our DFT code (4 atoms): 11 s on 16 vCPUs (Intel Xeon).", "melt, quench and vibrations of the glass with PET-MAD, 6 runs (113 atoms): 914 to 3,038 s each on 4 vCPUs (AMD EPYC, Intel Xeon).", "r²SCAN relaxation of the glass in our DFT code, 6 runs (113 atoms): 83 to 1,224 s each on 16 vCPUs (AMD EPYC, Intel Xeon).", "levels of the glass in our DFT code, once with HSE06 and twice with dielectric-dependent PBE0, 6 runs (113 atoms): 298 to 519 s each on 16 vCPUs (AMD EPYC, Intel Xeon).", "melt and quench of the insulator on the channel with PET-MAD, 10 runs (296 atoms): 811 to 6,843 s each on 16 vCPUs (AMD EPYC, Intel Xeon).", "r²SCAN relaxation of the stack in our DFT code, 10 runs (386 atoms): 426 to 1,309 s each on 16 vCPUs (AMD EPYC, Intel Xeon)."]}